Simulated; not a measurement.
{"formula": "BaNb2O6", "space_group": "Pbam", "property": "effective masses", "method": {"name": "r²SCAN without spin–orbit coupling or phonons, as the bare bands' conductivity masses, averaged over each edge's carriers at 300 K", "program": "The DFT code and BoltzTraP2 26.3.1", "known_error": "In our tests against HSE06 with spin–orbit coupling, r²SCAN's mean masses were 8% off for the electrons of 12 semiconductors and 13% off for the holes of nine, which were mostly too light."}, "notes": ["A carrier's mass is the harmonic mean over directions.", "The distance to the next band is the least at one k-point, among the states within 0.1 eV of the edge.", "Coordinates of k are in the reciprocal axes of the conventional cell.", "The remaining notes are on the crystal's structure and ground state.", "A measured crystal that otherwise matches it is reported with a distortion to a lower symmetry, which the calculated one lacks.", "In a wide-gap oxide of Ti, V, Nb, Ta, Mo or W, the gap in r²SCAN is typically 0 to 15% below the measured edge of absorption, by our tests."], "values": {"electron_mass_mₑ": 1.2, "electron_masses_by_direction_mₑ": {"along c": 0.51, "along b": 2.9, "along a": 4.5}, "electron_density_of_states_mass_mₑ": 1.7, "effective_density_of_conduction_states_at_300_K_per_cm3": 5.4e+19, "conduction_bottom_at": "Γ", "distance_to_the_next_conduction_band_eV": 0.05, "hole_mass_mₑ": 2.3, "hole_masses_by_direction_mₑ": {"along c": 1.1, "along b": 4.0, "along a": 7.4}, "hole_density_of_states_mass_mₑ": 3.1, "effective_density_of_valence_states_at_300_K_per_cm3": 1.3e+20, "valence_top_at": "zone-boundary point k = (0, 0, 0.5)", "distance_to_the_next_valence_band_eV": 0.0}, "structure": {"cell": {"a": 6.13, "b": 10.47, "c": 3.897}, "sites": [["Ba", "2a", 0, 0, 0], ["Nb", "4h", 0.0447, 0.3483, 0.5], ["O", "4g", 0.0925, 0.3483, 0], ["O", "4h", 0.1136, 0.8048, 0.5], ["O", "4h", 0.1955, 0.5397, 0.5]], "relaxed_in": "r²SCAN", "starting_structure": "a measured one from the Crystallography Open Database"}, "ground_state": {"method": "r²SCAN", "program": "dft", "energy_above_hull_meV_per_atom": 0, "magnetic_order": "none"}, "notes_on_the_results": {"notes": ["The remaining notes are on the crystal's structure and ground state.", "The crystal's relaxation began in space group P2_1/c with 18 atoms in the primitive cell, and ended within 0.03 Å of the higher symmetry of space group Pbam."]}, "run_times": {"this_property": ["r²SCAN single point with band energies, 6 runs (18 atoms, 36 k-points): from 10 s (bands at 66 k-points) to 30 s (bands at 320 k-points) on 16 vCPUs, summing to 1.8 min.", "BoltzTraP2, band interpolation and Boltzmann transport (18 atoms, 8 bands, 671 irreducible k-points): 33 s on 4 vCPUs (AMD EPYC).", "Together these used 31 vCPU-minutes."]}}